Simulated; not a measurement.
{"formula": "Ba2Pt4In3Sn", "space_group": "P-4m2", "property": "plasma frequency and Fermi velocity", "method": {"name": "r²SCAN", "program": "The DFT code and BoltzTraP2 26.3.1", "known_error": "In our tests on 28 metals, its plasma frequencies missed the measured ones by 13% in the median and were mostly too high, most of all in the magnets Fe and FeSn, at 1.7 and 2.6 times the measured."}, "notes": ["BoltzTraP2 interpolated the bands from 550 irreducible k-points. The sums over the Fermi surface are at 300 K, without spin–orbit coupling. The plasma frequency is Drude's, unscreened. All electrons are taken to have one mean free path λ, which isn't calculated. Correlations that make electrons heavier are left out."], "values": {"plasma_frequency_eV": 3.99, "rms_fermi_velocity_1e5_m_per_s": 5.5, "resistivity_times_mean_free_path_1e-16_ohm_m2": 17.9, "lowest_plasma_frequency_eV": 2.49, "highest_plasma_frequency_eV": 4.55, "resistivity_times_mean_free_path_along_best_axis_1e-16_ohm_m2": 13.7, "resistivity_times_mean_free_path_along_worst_axis_1e-16_ohm_m2": 45.5}, "structure": {"cell": {"a": 4.829, "c": 10.506}, "sites": [["Ba", "2g", 0, 0.5, 0.2368], ["Pt", "1a", 0, 0, 0], ["Pt", "1b", 0.5, 0.5, 0], ["Pt", "2g", 0, 0.5, 0.6216], ["In", "1c", 0.5, 0.5, 0.5], ["In", "2g", 0, 0.5, 0.88], ["Sn", "1d", 0, 0, 0.5]], "relaxed_in": "r²SCAN", "starting_structure": "a calculated one from the Alexandria database"}, "ground_state": {"method": "r²SCAN", "program": "dft", "energy_above_hull_meV_per_atom": 9, "magnetic_order": "none"}, "notes_on_the_results": {"notes": ["The plasma frequency is 4.55 eV in the ab plane and 2.49 along c, with a root mean square of 3.99. On their own k-mesh, these sums have 0.49 states per eV and atom at the Fermi level.", "The resistivity times λ is 13.7 × 10⁻¹⁶ Ω m² in the ab plane and 45.5 along c, with a harmonic mean of 17.9."]}, "run_times": {"this_property": ["r²SCAN single point with band energies (10 atoms, 192 k-points, bands at 40 k-points): 26 s on 4 vCPUs (AMD EPYC).", "r²SCAN single point with band energies, 6 runs (10 atoms, 192 k-points): from 12 s (bands at 228 k-points) to 37 s (bands at 320 k-points) on 16 vCPUs (AMD EPYC), summing to 2.6 min.", "BoltzTraP2, band interpolation and Boltzmann transport, 4 runs (10 atoms, 8 bands): from 4 s (40 irreducible k-points) to 9 s (550 irreducible k-points) on 4 vCPUs, summing to 23 s.", "Together these used 45 vCPU-minutes."]}}